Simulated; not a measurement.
{"formula": "Sc4PdGa3", "space_group": "Pmm2", "property": "electric field gradients and quadrupole couplings", "method": {"name": "r²SCAN", "program": "our DFT code", "known_error": "In our tests on 74 crystals, 83 quadrupole couplings of various elements lay typically 10% from the measured ones, and within 25% four times in five, though small ones can be far off."}, "notes": ["The gradients are for atoms at rest. Vzz is the tensor's principal value of largest size. A coupling is the size of eQVzz/h, for the isotope's tabulated quadrupole moment Q (Stone, IAEA, INDC(NDS)-0833, 2021). A site's number counts its element's sites in the structure's order.", "The gradient at Pd is what is left of large parts that cancel. In our repeats of gradients over 0.3 × 10²¹ V/m² that passed our other checks, our DFT code's and VASP's sizes differed by over a quarter at 3 of 36 sites of Pd and 12 of 55 of Pt."], "caution": "Some of these results are doubtful; see the notes after them.", "structure": {"cell": {"a": 3.513, "b": 4.195, "c": 10.48}, "sites": [["Sc", "1a", 0, 0, 0], ["Sc", "1b", 0, 0.5, 0.3056], ["Sc", "1c", 0.5, 0, 0.5166], ["Sc", "1d", 0.5, 0.5, 0.7975], ["Pd", "1a", 0, 0, 0.7346], ["Ga", "1b", 0, 0.5, 0.5722], ["Ga", "1c", 0.5, 0, 0.2312], ["Ga", "1d", 0.5, 0.5, 0.0774]], "relaxed_in": "r²SCAN", "starting_structure": "a calculated one from the Alexandria database"}, "values": {"sites": {"Sc1": {"Vzz_1e21_V_per_m2": 1.58, "asymmetry": 0.6, "isotope": "45Sc", "quadrupole_coupling_size_MHz": 8.43, "highest_NQR_line_MHz": 1.74}, "Sc2": {"Vzz_1e21_V_per_m2": 1.32, "asymmetry": 0.96, "isotope": "45Sc", "quadrupole_coupling_size_MHz": 7.01, "highest_NQR_line_MHz": 1.35}, "Sc3": {"Vzz_1e21_V_per_m2": -1.9, "asymmetry": 0.17, "isotope": "45Sc", "quadrupole_coupling_size_MHz": 10.1, "highest_NQR_line_MHz": 2.15}, "Sc4": {"Vzz_1e21_V_per_m2": -1.67, "asymmetry": 0.1, "isotope": "45Sc", "quadrupole_coupling_size_MHz": 8.88, "highest_NQR_line_MHz": 1.9}, "Pd": {"Vzz_1e21_V_per_m2": 7.12, "asymmetry": 0.04, "isotope": "105Pd", "quadrupole_coupling_size_MHz": 114, "highest_NQR_line_MHz": 34.1}, "Ga1": {"Vzz_1e21_V_per_m2": 7.64, "asymmetry": 0.04, "Vzz_axis": "along a", "isotope": "69Ga", "quadrupole_coupling_size_MHz": 31.6, "highest_NQR_line_MHz": 15.8}, "Ga2": {"Vzz_1e21_V_per_m2": 3.49, "asymmetry": 0.5, "Vzz_axis": "along a", "isotope": "69Ga", "quadrupole_coupling_size_MHz": 14.4, "highest_NQR_line_MHz": 7.52}, "Ga3": {"Vzz_1e21_V_per_m2": 3.61, "asymmetry": 0.71, "Vzz_axis": "along a", "isotope": "69Ga", "quadrupole_coupling_size_MHz": 14.9, "highest_NQR_line_MHz": 8.07}}}, "ground_state": {"method": "r²SCAN", "program": "our DFT code", "energy_above_hull_meV_per_atom": 22, "magnetic_order": "none"}, "notes_on_the_results": {"notes": ["By Löwdin's projections, Ga1's p orbital along the axis of Vzz holds 0.82 electrons, and the two across it 1.02 each on average; Ga2's p orbital along the axis of Vzz holds 0.84 electrons, and the two across it 0.88 each on average; Ga3's p orbital along the axis of Vzz holds 0.84 electrons, and the two across it 0.89 each on average. These counts move charge from anions to cations, so they compare only between sites with like neighbours, and to about 0.03 electron. In our tests such counts followed large changes of a gradient, but not always those of about 10%.", "At Sc1, Sc2, Sc3, Sc4 and Pd, a coarser mesh of k-points may change the gradient by up to a quarter, or by 0.04 × 10²¹ V/m² where it is small.", "Where the asymmetry is near 1, Vzz's sign and axis say little."]}, "run_times": {"this_property": ["Our DFT code, r²SCAN single point with electric field gradients, 2 runs (8 atoms): 18 s (1,200 k-points) and 39 s (2,652 k-points) on 16 vCPUs (AMD EPYC).", "Our DFT code, r²SCAN single point (8 atoms, 560 k-points): 52 s on 4 vCPUs (AMD EPYC).", "Together these used 19 vCPU-minutes."]}}